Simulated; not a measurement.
{"material": "perovskite SrZrO₃ with 1 Y for Zr and 1 Nb for Zr in 8 formula units, in the lowest arrangement found, stress-free", "wanted": "its permittivity, soft modes and gap, as a capacitor's dielectric", "series": ["perovskite SrMO₃ with 1 Y for M and 1 Nb for M in 8 formula units, in the lowest arrangement found, stress-free: M changes", "perovskite AZrO₃ with 1 Y for Zr and 1 Nb for Zr in 8 formula units, in the lowest arrangement found, stress-free: A changes", "perovskite SrZrO₃ with 1 M for Zr and 1 Nb for Zr in 8 formula units, in the lowest arrangement found, stress-free: M changes", "perovskite SrZrO₃ with 1 Y for Zr and 1 M for Zr in 8 formula units, in the lowest arrangement found, stress-free: M changes", "perovskite SrZrO₃ with 1 Y for Zr in 8 formula units, made neutral, in the lowest arrangement found, stress-free: what makes it neutral changes"], "method": "Plane-wave PAW DFT in VASP 6.6.1 (a patched build, r10 and r13), at 0 K and without spin, in a neutral periodic cell, Sr₈Zr₆YNbO₂₄. It has a cutoff of 600 eV, mostly the GW potentials, a correction for Pulay stress, and 8 k-points, moved a quarter of a step off Γ. The learned potential PET-MAD relaxed all 3 distinct arrangements of the added and missing atoms. It then searched for distortions from 40 shaken starts, and PBEsol relaxed its lowest 3 minima and went on from the lowest. As the cell repeats, its added Nb and Y atoms form endless rows of sites under 4 Å apart. Each functional relaxed the atoms and the lattice itself, and went on downhill wherever a vibration at Γ was unstable, alone or with a strain, whose stiffness was taken from the learned potential. So only distortions with this cell's period were tried. Force constants are by central differences: along all 117 directions in PBEsol, and along the soft and polar ones (20 in r²SCAN+rVV10 and 20 in the LDA) in the others, with PBEsol's between the rest. Optical permittivities and Born charges are by perturbation theory, which VASP doesn't have for meta-GGAs. So each permittivity that is labelled r²SCAN+rVV10 has that functional's structure and forces, but PBEsol's optical part and Born charges on that structure. For fields of 1 MV/cm, the atoms are relaxed at fixed strain under the field's forces on their zero-field Born charges, with the symmetry that the field leaves. Gaps are on a finer mesh through Γ. A hybrid's is for the r²SCAN+rVV10 structure, as PBEsol's gap there plus the hybrid's change from it on a coarse mesh. The dielectric-dependent hybrid is PBE0 with its share of exact exchange set to 1 over PBEsol's mean optical permittivity there. In PBEsol the force constants and the relaxations in a field have a real-space grid twice as fine as the structure's, since the force on Zr is sensitive to it.", "definitions": "Permittivities are relative and at fixed strain, for one domain with classical ions at 0 K, and have no part from moving walls, hopping defects or carriers. a, b and c are the conventional axes of the ideal perovskite structure, as this cell deforms them. Where it shears them, values along a, b and c are along the three perpendicular directions that lie nearest to them. A mean is a third of the trace. A numerical range is for every force constant being 0.1 eV/Å² stiffer or softer, and a permittivity is given as over a value where a direction that carries a dipole is too flat to resolve. The permittivity between two fields is the change in electric displacement over the change in field, each applied to the relaxed cell. An axis's soft mode is the lowest transverse vibration that gives at least a tenth of the ions' permittivity along it, or else the one that gives most. Where several give about a tenth, a slight change in the forces can change which that is. A negative frequency is an imaginary one. A polar distortion is one that allows a polarisation which the ions on their ideal sites wouldn't, and may be only a dopant's off-centring. Shifts are from the nearest ideal sites, less the anions' mean shift. Their polarisation has no part from the electrons, and includes that of the atoms that move around a dopant or vacancy, which isn't ferroelectricity. Space groups hold within 0.012 Å, and coordinations are Hoppe's effective ones. A cell's framework is the bonds of the cations on Zr's sites, up to 1.3 times each one's mean length. The cell counts as its phase while it keeps most of the ideal framework's bonds, gains few others, and keeps roughly its shape, so it may be tilted, distorted, or rebuilt around a dopant.", "known_errors": ["Against measurements, where the first method is judged by marks that were set beforehand. In these checks alone, a cell with any polar distortion counts as having a 1/ε of 0, since none of the measured crystals is ferroelectric.", "1/ε of zirconates, hafnates, scandates and like perovskites at room temperature, in r²SCAN+rVV10, PBEsol and the LDA: 22 values are off by a mean 10%, 13% and 11%, or with signs −2.5%, −8% and −2.3% (mark 20%). That passes.", "1/ε between undoped oxides or their axes, in r²SCAN+rVV10, PBEsol and the LDA: 20 changes are off by 23%, 24% and 26% of their mean size (mark 50%); the sign is right in 20, 20 and 20 of 20 (mark 80%). That passes. Scored again afterwards, with each polar cell's own permittivity: 20 changes are off by 24%, 26% and 26% of their mean size; the sign is right in 20, 19 and 20 of 20.", "1/ε with doping or alloying, in rutile, perovskites and MgO, where Al in rutile has only a sign, in r²SCAN+rVV10, PBEsol and the LDA: 7 changes are off by 132%, 122% and 136% of their mean size (mark 50%); the sign is right in 8, 5 and 7 of 10 (mark 80%). That misses. Scored again afterwards, with each polar cell's own permittivity: 7 changes are off by 62%, 72% and 63% of their mean size; the sign is right in 8, 6 and 7 of 10.", "The permittivity in a field has no check against measurements for such oxides.", "Undoped oxides' soft modes at room temperature, in r²SCAN+rVV10, PBEsol and the LDA: 11 values are off by a mean 17%, 27% and 15%, or with signs −14%, −27% and −9% (mark 15%). That misses.", "Undoped oxides' lattice constants at room temperature, in r²SCAN+rVV10, PBEsol and the LDA: 12 values are off by a mean 0.2%, 0.3% and 1.2%, or with signs −0.2%, −0.3% and −1.2% (mark 0.5%). That passes.", "Undoped oxides' optical permittivity, which for the first method is PBEsol's on its structure, in r²SCAN+rVV10, PBEsol and the LDA: 7 values are off by a mean 15%, 16% and 15%, or with signs 15%, 16% and 15% (mark 10%). That misses.", "Undoped oxides' gaps, mostly optical ones, in HSE06, the dielectric-dependent hybrid, r²SCAN+rVV10, PBEsol and the LDA: 18 values are off by a mean 8%, 6%, 29%, 42% and 40%, or with signs −2.6%, 3.0%, −29%, −42% and −40% (mark 10%); 11 changes are off by 38%, 20%, 38%, 48% and 43% of their mean size (mark 50%); the sign is right in 10, 11, 10, 9 and 10 of 11 (mark 80%). That passes.", "A ferroelectric cell's permittivity is that of one frozen domain. So a dopant or strain that makes it more polar can lower it here, and yet raise it at room temperature, by bringing the Curie point nearer. No such permittivity has a check against measurements.", "A finer k-mesh moved a soft mode's force constant by up to 0.1 eV/Å² in rutile, anatase and SrTiO₃, which is about 3% of a permittivity of 100, and 30% of one of 1,000. Equivalent axes can differ by as much. Four cases were repeated whole on finer meshes, which moved their gaps by under 1%.", "In the first 63 repeats in Quantum ESPRESSO, with other potentials, PBEsol's 1/ε differed by a median 3%. Soft crystals differed more: KTaO₃'s permittivity was about 330 here and 2,500 there, and BaO's 109 and 75.", "A doped cell is one arrangement, and not an average over them. So the arrangement, and the cell's shape, can decide the sign of a change, and of a trend with the share.", "The learned potential slightly favours polar forms. Of the first 135 cells that were searched again from another seed, two ended lower, by 1 and 4 meV per formula unit. "], "static_permittivity_along_a_b_c": {"r²SCAN+rVV10": [59.5, 32.8, 60.6], "PBEsol": [66.4, 35.7, 72.2], "LDA": [45.9, 31.2, 51.0]}, "mean_static_permittivity": {"r²SCAN+rVV10": 51.0, "PBEsol": 58.1, "LDA": 42.7}, "principal_static_permittivities": {"r²SCAN+rVV10": [32.6, 56.6, 63.7], "PBEsol": [35.6, 64.2, 74.6], "LDA": [31.1, 45.5, 51.6]}, "optical_permittivity_along_a_b_c": {"PBEsol on the r²SCAN+rVV10 structure": [4.69, 4.69, 4.67], "PBEsol": [4.7, 4.7, 4.67], "LDA": [4.69, 4.7, 4.67]}, "along c (the most polarisable axis in PBEsol)": {"static_permittivity's_numerical_range": {"r²SCAN+rVV10": [56.9, 65.2], "PBEsol": [66.6, 79.6], "LDA": [48.3, 54.3]}, "permittivity_between_fields_of_±1_MV_per_cm": {"r²SCAN+rVV10": 56.6, "PBEsol": 63.0, "LDA": 48.8}, "polarisation_gained_in_each_field_uC_per_cm2": {"r²SCAN+rVV10": [4.93, 4.93], "PBEsol": [5.49, 5.49], "LDA": [4.24, 4.24]}, "energy_stored_in_each_field_J_per_cm3": {"r²SCAN+rVV10": [2.36, 2.36], "PBEsol": [2.58, 2.58], "LDA": [2.1, 2.1]}}, "soft_mode_along_a_b_c_per_cm": {"r²SCAN+rVV10": [79, 152, 74], "PBEsol": [72, 146, 66], "LDA": [91, 154, 75]}, "its_share_of_the_ions'_permittivity": {"r²SCAN+rVV10": [0.12, 0.14, 0.24], "PBEsol": [0.12, 0.18, 0.25], "LDA": [0.28, 0.17, 0.14]}, "the_cell's_lowest_and_highest_optical_vibration_per_cm": {"PBEsol": [63, 774]}, "gap_eV": {"r²SCAN+rVV10": 3.29, "PBEsol": 2.83, "LDA": 2.81, "HSE06": 4.39, "dielectric-dependent hybrid": 4.8}, "dielectric-dependent_hybrid's_share_of_exact_exchange": 0.213, "space_group": {"r²SCAN+rVV10": "P-1", "PBEsol": "P-1", "LDA": "P-1"}, "a_b_c_A": {"r²SCAN+rVV10": [4.108, 4.111, 4.1], "PBEsol": [4.098, 4.101, 4.087], "LDA": [4.063, 4.067, 4.051]}, "angles_deg": {"r²SCAN+rVV10": [90.0, 90.0, 90.5], "PBEsol": [90.0, 90.0, 90.6], "LDA": [90.0, 90.0, 90.7]}, "volume_per_formula_unit_A3": {"r²SCAN+rVV10": 69.22, "PBEsol": 68.67, "LDA": 66.94}, "mean_polar_shift_of_Zr_along_a_b_c_A": {"r²SCAN+rVV10": [0.0, 0.0, 0.0], "PBEsol": [0.0, 0.0, 0.0], "LDA": [0.0, 0.0, 0.0]}, "mean_angle_at_the_anions_that_join_octahedra_deg": {"r²SCAN+rVV10": 155.1, "PBEsol": 154.5, "LDA": 153.6}, "what_explains_them_in_r²SCAN+rVV10": {"by_element": {"Sr": {"mean_bond_A": 2.663, "shortest_bond_A": 2.443, "coordination": 7.6, "largest_shift_A": 0.23, "mean_PBEsol_born_charge_along_a_b_c_e": [2.49, 2.55, 2.44]}, "Zr": {"mean_bond_A": 2.098, "shortest_bond_A": 2.047, "coordination": 6.0, "largest_shift_A": 0.0, "mean_PBEsol_born_charge_along_a_b_c_e": [5.93, 5.91, 5.95]}, "Nb": {"mean_bond_A": 2.002, "shortest_bond_A": 1.957, "coordination": 5.9, "largest_shift_A": 0.0, "mean_PBEsol_born_charge_along_a_b_c_e": [7.21, 6.74, 7.27]}, "Y": {"mean_bond_A": 2.214, "shortest_bond_A": 2.194, "coordination": 6.0, "largest_shift_A": 0.0, "mean_PBEsol_born_charge_along_a_b_c_e": [4.48, 4.57, 4.41]}, "O": {"largest_shift_A": 0.55, "mean_PBEsol_born_charge_along_a_b_c_e": [-2.8, -2.8, -2.79]}}, "framework's_bonds": {"ideal": 48, "lost": 0, "new": 0}, "valence_edge": {"over_the_mean_potential_at_the_oxygen_cores_eV": 121.73, "elements'_shares": {"O": 0.86, "Y": 0.1}}, "conduction_edge": {"over_the_mean_potential_at_the_oxygen_cores_eV": 125.01, "elements'_shares": {"Nb": 0.54, "Zr": 0.32, "O": 0.11}}}, "changes": {"from": "perovskite SrZrO₃, stress-free", "1000 over the mean static permittivity": {"r²SCAN+rVV10": -9.5, "PBEsol": -9.6, "LDA": -7.1, "methods_agree_on_the_sign": "yes"}, "the permittivity between fields of ±1 MV/cm along the most polarisable axis": {"r²SCAN+rVV10": 20.7, "PBEsol": 23.6, "LDA": 13.7, "methods_agree_on_the_sign": "yes"}, "the gap, in eV": {"r²SCAN+rVV10": -1.01, "PBEsol": -0.93, "LDA": -0.99, "HSE06": -0.96, "dielectric-dependent hybrid": -0.97, "methods_agree_on_the_sign": "yes"}}, "r²SCAN+rVV10_structure": {"cell_A": [[8.215, -0.035, 0.002], [-0.035, 8.221, 0.0], [0.002, 0.0, 8.2]], "fractional_positions": {"Sr": "0.0205 0.9876 0.0007; 0.9809 0.0125 0.4996; 0.0099 0.4840 0.0014; 0.9841 0.5221 0.4997; 0.5159 0.9779 0.0003; 0.4901 0.0160 0.4986; 0.5191 0.4875 0.0004; 0.4795 0.5124 0.4993", "Zr": "0.2500 0.2500 0.2500; 0.2500 0.7500 0.2500; 0.7500 0.2500 0.2500; 0.7500 0.2500 0.7500; 0.7500 0.7500 0.2500; 0.7500 0.7500 0.7500", "Nb": "0.2500 0.2500 0.7500", "Y": "0.2500 0.7500 0.7500", "O": "0.2709 0.2960 0.9924; 0.0008 0.2136 0.2155; 0.2850 0.0029 0.2094; 0.2291 0.2040 0.5076; 0.0076 0.2125 0.7811; 0.2888 0.0193 0.7923; 0.1898 0.7221 0.0093; 0.9989 0.7846 0.2977; 0.2150 0.4971 0.2906; 0.3102 0.7779 0.4907; 0.9911 0.7895 0.6992; 0.2112 0.4807 0.7077; 0.7092 0.2217 0.9992; 0.4992 0.2864 0.2845; 0.7140 0.0007 0.2878; 0.7908 0.2783 0.5008; 0.4924 0.2875 0.7189; 0.7105 0.0027 0.7132; 0.7856 0.7961 0.0012; 0.5011 0.7154 0.2023; 0.7860 0.4993 0.2122; 0.7144 0.7039 0.4988; 0.5089 0.7105 0.8008; 0.7895 0.4973 0.7868"}}, "run_times": ["a search with the learned potential PET-MAD (40 atoms): 148 s on 16 vCPUs (Intel Xeon).", "PBEsol relaxation in VASP, 4 runs (40 atoms): 231 to 377 s each on 32 vCPUs (AMD EPYC, Intel Xeon).", "PBEsol forces on displaced atoms in VASP, 16 runs (40 atoms): 1,612 to 3,542 s each on 32 vCPUs (AMD EPYC, Intel Xeon).", "r²SCAN+rVV10 relaxation in VASP (40 atoms): 1,395 s on 32 vCPUs (AMD EPYC).", "PBEsol permittivity and Born charges by perturbation theory in VASP, 2 runs (40 atoms): 1,749 to 2,617 s each on 32 vCPUs (Intel Xeon).", "r²SCAN+rVV10 forces on displaced atoms in VASP, 6 runs (40 atoms): 776 to 1,645 s each on 32 vCPUs (AMD EPYC, Intel Xeon).", "LDA relaxation in VASP (40 atoms): 867 s on 32 vCPUs (AMD EPYC).", "LDA forces on displaced atoms in VASP, 3 runs (40 atoms): 241 to 1,500 s each on 32 vCPUs (AMD EPYC, Intel Xeon).", "r²SCAN+rVV10 relaxation under constant forces in VASP, 2 runs (40 atoms): 1,045 to 1,728 s each on 32 vCPUs (AMD EPYC).", "r²SCAN+rVV10 levels on a fine mesh in VASP (40 atoms): 1,053 s on 32 vCPUs (AMD EPYC).", "PBEsol relaxation under constant forces in VASP (40 atoms): 1,158 s on 32 vCPUs (Intel Xeon).", "PBEsol levels on a fine mesh in VASP, 2 runs (40 atoms): 625 to 716 s each on 32 vCPUs (AMD EPYC).", "LDA permittivity and Born charges by perturbation theory in VASP (40 atoms): 1,567 s on 32 vCPUs (AMD EPYC).", "LDA relaxation under constant forces in VASP (40 atoms): 277 s on 32 vCPUs (Intel Xeon).", "LDA levels on a fine mesh in VASP (40 atoms): 401 s on 32 vCPUs (Intel Xeon).", "HSE06 single point in VASP (40 atoms): 960 s on 32 vCPUs (AMD EPYC).", "dielectric-dependent hybrid single point in VASP (40 atoms): 1,489 s on 32 vCPUs (AMD EPYC)."]}